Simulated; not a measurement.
{"film": "amorphous Sn–Zn oxide (Sn:Zn = 1:1)", "defect": "an oxygen vacancy", "series": "Oxygen vacancies in amorphous Sn–Zn oxide (Sn:Zn = 1:1), from site to site", "method": "Plane-wave PAW DFT in our DFT code, at the one k-point (¼, ¼, ¼) and at the film's own fixed lattice. r²SCAN found the structures, with the middle of a smooth cutoff at 330 eV in the searches and then at 540 eV. HSE06, DD-PBE0 and HISS are single points at those structures, at 510 eV. DD-PBE0 has 1/ε∞ = 0.263 of exact exchange, by the film's calculated ε∞, and HISS is a double range-separated hybrid. An even number of electrons was relaxed without spin, and then tested for a lower magnetic state in r²SCAN, but in the hybrids only at saddles with a narrow gap. \"HSE06, relaxed\" is no single point, but has each structure converged again in HSE06. At each charge DFT relaxed starting structures about the site, and for a full shell that stayed there a learned potential proposed more. The lowest form at the site was taken, which needn't be the lowest in the cell. Where hops were searched, it then settled, step by step, into any lower minimum that it reaches with its electrons kept, either over less than 0.2 eV or, if that minimum is no hop away, by a way no higher than its lowest hop. Values are for the settled form unless they say otherwise. A vacancy lies at that O site of the perfect film which is left over when all O are matched to those by the least movement, so it can move while trapped electrons stay on some of the same metals. An ionised one often settles at another site, and its main level then includes that move. Annealing, which wasn't done, would let an ionised one find lower sites and the glass close up further about it, and so raise its levels. Where no other start held two electrons, some moved metals or an O by 1 to 3 Å to make room for them, and how fast such a form arises is unknown. A formation energy has the Fermi level at the conduction edge, counts O from ½O₂ and H from ½H₂ at rest, and has Kumagai and Oba's correction for a charge's images. A level (q/q′) is the Fermi level at which those charges tie. Levels are counted from the same method's conduction edge in the perfect cell, with its atoms at rest, so a negative one is in the gap and a positive one in the band. That edge is at Γ, from a 2×2×2 mesh. Electrons that spread over more than a quarter of the atoms are the band's, and give no value. Atoms' shares and charges, lengths and harmonic wavenumbers are r²SCAN's. A free energy adds the ideal gas and three modes for each atom that comes or goes, and no other change in the film's vibrations or edges. To see whether the glass itself had relaxed, each full shell's form was undone, with any missing O put back in the best of up to 25 holes. A form one hop away wasn't, and may include such a gain. It's the end of one of the lowest few hops, and others may end lower. A metal counts as bonded to O and to H within 2.6 and 2.35 Å for Sn and 2.5 and 2.25 Å for Zn. A bond to O is broken or made if it passes that by 0.15 Å on both sides. Coordinates are in Å from the O, the vacant site, the H or the middle of two H.", "film's_making": "The film is modelled by 6 cubic and periodic cells of 155 atoms, with no surface and no hydrogen of their own. They're fully oxidised (Sn at +4, Zn at +2), so no cation dopes them, and they have no carriers. A learned potential cooled each from a melt, at 30 K/ps from 1,900 to 700 K, at no pressure. Its cations began mixed at random, and cells so small can't show whether they would separate. r²SCAN relaxed the cells to zero pressure, though a cube keeps a shear stress, mostly of 1 to 2 GPa, and aged them: it put a vacancy (neutral, and +2) or a proton at each O, or a hydride beside each metal atom, relaxed, undid that and relaxed again, and kept forms that were over 0.04 eV lower with no O–O or metal–metal bond. A wider search can still find lower ones. A sputtered or ALD film isn't made so, and its structure may differ.", "known_errors": "A random sample of defects was repeated, across some tens of amorphous oxides of In or Sn with various other cations. At the same structures, 34 r²SCAN levels differed in VASP by 0.03 eV, and 70 formation energies by 0.05 (root mean squares; 2 and 4% of the gap). From each method's conduction edge, 136 levels lay on average 0.53 eV higher in r²SCAN than in the RPA with G₀W₀'s edge, and 0.38 higher in HSE06 (20 and 14% of G₀W₀'s gap). DD-PBE0's and HISS's differed from the RPA's by 2 and 4% of it (root mean squares), though their gaps are 19 and 23% wider. None of those was a one-electron level, or that of a hydroxyl's own search. The following tests are of the same methods in amorphous In–Ga–Zn oxides, and not in this film. At 34 sites r²SCAN's search was repeated with twice the effort and another seed. Of their 60 forms, 49 kept their energy within 0.05 eV. Seven came out lower, by up to 0.4 eV (about 30% of r²SCAN's gap), and four higher, by up to 0.75. Forms in five compositions were relaxed again in cells eight times as large, in r²SCAN at the lower cutoff and with no new search. Some bare vacancies then gave their electrons to the band, and fell by 0.4 to 1.5 eV (30% of r²SCAN's gap or more), so the small cell can hold forms that a film wouldn't. They were all three neutral ones whose filled level lay within 0.3 eV of the conduction edge, three of 13 from there to 0.7, and seven of nine at +1 within 0.6, but none of 13 deeper forms. With electrons kept at the defect, 39 levels moved by 0.05 eV (root mean square; 4% of that gap), and 81 formation energies by 0.06, but 20 others, in which more than five atoms move over 0.5 Å, by 0.18 (15%). Where the ionised vacancy barely stays at its site, how far it settles depends on the search. ", "lab_check": "Nothing that this method gives for defects in this film has been checked against measurements. Against six measured amorphous oxides with Sn or Mg, HSE06's gaps were on average 31% too narrow, and HISS's and DD-PBE0's 12 and 15% off (root mean squares). What follows is of the same method in oxides of In, Ga and Zn alone. We found no measured thermodynamic level or formation energy of this defect in an amorphous film, so those and their trends with composition are unchecked. In crystalline ZnO, each method makes the vacancy deep, with no stable +1 charge, as is observed. Its filled level's depth there was 32% (1.0 eV) less than its absorption peak's energy in HSE06, which misses our bar of 0.8 eV, and 9 to 11% less in DD-PBE0 and HISS. With no bar set, 53 neutral vacancies' filled levels in amorphous InGaZnO₄ were compared with the mean optical depths of states in two sorts of transistor, which were put down to vacancies only by comparison with DFT. On average HSE06's were 17 and 31% too shallow, DD-PBE0's 36 and 13% too deep, and HISS's within 15%. HSE06's gap of amorphous InGaZnO₄ is 21% under measured ones, and DD-PBE0's and HISS's are 8 to 9% over.", "cell": {"atoms": "Sn31 Zn31 O93", "side_Å": 12.39, "film's_density_g/cm³": 6.2}, "site": "cell 2, site 120 (Sn2Zn), an O that was chosen at random, apart from its cell's others, but its defect then led to a lower form of the cell, in which it needn't be a typical one", "that_O_in_the_perfect_film": {"its_metals_(and_how_many_O_each_has)": "Sn at 2.03 Å (6 O), Sn at 2.05 Å (6 O), Zn at 2.18 Å (4 O)", "Bader_charge_e": -1.29, "electron's_potential_energy_over_the_mean_at_O_eV": 0.12, "atoms_within_3.5_Å_xyz": "O 0.00 0.00 0.00; Sn 0.96 -1.49 1.00; Sn -1.52 -0.10 -1.37; Zn 0.82 1.50 1.34; O 1.36 -0.02 2.31; O -1.91 1.87 -1.03; O -0.20 -0.77 -2.78; O -1.48 -2.30 -1.05; Zn 2.85 0.85 -0.87; O 1.28 -2.75 -0.74; O -0.72 2.22 2.20; O 2.98 -1.23 0.53; O -0.49 -2.86 1.59; O 2.23 2.49 0.36"}, "cell's_gap_eV": {"r²SCAN": 1.16, "HSE06": 2.27, "DD-PBE0": 3.1, "HISS": 3.21, "HSE06, relaxed": 2.35}, "calculated_static_permittivity_in_the_correction": 13.5, "charges": [{"charge": "+2", "starting_structures": "28, of which 5 went to another place or bonding", "has_settled_at_another_O_site": {"its_metals_(and_how_many_O_each_has)": "Zn at 2.05 Å (4 O), Sn at 2.06 Å (6 O), Zn at 2.13 Å (4 O), Zn at 2.25 Å (5 O), Zn at 2.42 Å (5 O)", "Bader_charge_e": -1.3, "electron's_potential_energy_over_the_mean_at_O_eV": 0.13}, "from_the_chosen_site_Å": 7.22, "film's_change": {"furthest_move": "O by 2.81 Å", "move_over_0.5_Å": "6 O, 3 Zn and 2 Sn", "bonds_broken": "5 Sn–O and 6 Zn–O", "bonds_made": "7 Sn–O and 6 Zn–O"}, "atoms_within_3.5_Å_xyz": "O 0.14 -2.31 0.36; O -0.72 0.54 2.22; Zn -0.59 -1.44 1.88; O 0.52 1.54 -1.90; Zn 1.21 -1.89 -1.14; Sn 2.04 1.45 -0.43; O 2.29 -0.25 -1.60; O -0.37 2.90 0.18; Zn -1.75 -0.90 -2.30; Zn -1.74 2.11 1.33; O 0.13 -1.31 -2.76; O 1.98 1.75 1.57; O -2.39 -1.86 -0.56; O -2.17 1.06 -2.06", "formation_energy_eV": {"r²SCAN": 2.22, "HSE06": 2.4, "DD-PBE0": 3.15, "HISS": 3.47, "HSE06, relaxed": 2.51}, "of_which_the_images'_correction_in_r²SCAN_eV": 0.39, "a_lower_form_one_hop_away": {"hop": "the vacancy moves", "barrier_in_r²SCAN_eV": 0.77, "formation_energy_eV": {"r²SCAN": 1.97, "HSE06": 2.11, "DD-PBE0": 2.85, "HISS": 3.15, "HSE06, relaxed": 2.17}}, "formation_energy_at_the_chosen_site,_before_it_settles_eV": {"r²SCAN": 3.08, "HSE06": 3.26, "DD-PBE0": 4.01, "HISS": 4.39, "HSE06, relaxed": 3.34}}, {"charge": "+1", "starting_structures": "4, of which 2 gave electrons to the conduction band", "trapped_electrons": {"of_the_highest_filled_level": "Sn with 5 O has 27% (and gains 0.49 e), Sn with 5 O has 6% (and gains 0.15 e)", "closest_of_those_metals": "Sn–Sn at 3.85 Å, against 3.70 in the perfect film"}, "film's_change": {"furthest_move": "Zn by 0.68 Å", "move_over_0.5_Å": "1 Zn"}, "trapped_electrons'_Kohn–Sham_level_eV": {"r²SCAN": -0.45, "HSE06": -0.93, "DD-PBE0": -1.68, "HISS": -1.48, "HSE06, relaxed": -0.96}, "formation_energy_eV": {"r²SCAN": 3.52, "HSE06": 3.57, "DD-PBE0": 3.97, "HISS": 4.38, "HSE06, relaxed": 3.62}, "of_which_the_images'_correction_in_r²SCAN_eV": 0.12}, {"charge": "0", "starting_structures": "32", "trapped_electrons": {"in_a_bond_or_lone_pair_whose_level_is_mixed_with_r²SCAN's_highest_valence_state,_or_lies_under_it": "Sn with 4 O (and gains 1.04 e)"}, "film's_change": {"furthest_move": "O by 1.00 Å", "move_over_0.5_Å": "2 O and 2 Zn", "bonds_broken": "1 Sn–O and 2 Zn–O", "bonds_made": "1 Sn–O and 1 Zn–O"}, "atoms_within_3.5_Å_xyz": "Sn -1.39 -0.20 -0.97; Sn 0.95 -1.62 0.96; O 1.05 -0.08 2.15; Zn 1.09 1.75 1.75; O -0.32 -0.77 -2.66; O -1.43 -2.53 -1.02; O 1.28 -2.78 -0.77; Zn 2.93 0.82 -0.86; O -0.72 2.11 2.27; O 2.95 -1.23 0.51; O 2.24 2.46 0.38; O -0.47 -2.97 1.59; O -2.41 1.61 -1.83", "trapped_electrons'_Kohn–Sham_level_eV": {"HSE06": -1.88, "DD-PBE0": -2.66, "HISS": -2.55, "HSE06, relaxed": -1.84}, "formation_energy_eV": {"r²SCAN": 3.13, "HSE06": 2.98, "DD-PBE0": 3.02, "HISS": 3.37, "HSE06, relaxed": 2.97}, "a_lower_form_one_hop_away": {"hop": "the vacancy moves", "barrier_in_r²SCAN_eV": 1.49, "formation_energy_eV": {"r²SCAN": 2.62, "HSE06": 2.46, "DD-PBE0": 2.51, "HISS": 2.94, "HSE06, relaxed": 2.45}}}], "level_(+2/0)_from_the_conduction_edge_eV": {"r²SCAN": 0.46, "HSE06": 0.29, "DD-PBE0": -0.06, "HISS": -0.05, "HSE06, relaxed": 0.23}, "that_level_with_the_lower_forms_one_hop_away_eV": {"r²SCAN": 0.32, "HSE06": 0.17, "DD-PBE0": -0.17, "HISS": -0.1, "HSE06, relaxed": 0.14}, "stable_charge_at_the_conduction_edge,_before_any_hop": {"r²SCAN": "+2", "HSE06": "+2", "DD-PBE0": "0", "HISS": "0", "HSE06, relaxed": "+2"}, "those_methods_agree_on_it": false, "levels_with_every_charge_at_the_chosen_site_eV": {"(+2/0)": {"r²SCAN": 0.03, "HSE06": -0.14, "DD-PBE0": -0.49, "HISS": -0.51, "HSE06, relaxed": -0.19}, "(+2/+1)": {"r²SCAN": 0.45, "HSE06": 0.31, "DD-PBE0": -0.04, "HISS": -0.02, "HSE06, relaxed": 0.28}, "(+1/0)": {"r²SCAN": -0.39, "HSE06": -0.59, "DD-PBE0": -0.95, "HISS": -1.01, "HSE06, relaxed": -0.65}}, "correlation_energy_U_there,_the_second_electron's_level_less_the_first's_eV": {"r²SCAN": -0.84, "HSE06": -0.9, "DD-PBE0": -0.91, "HISS": -0.99, "HSE06, relaxed": -0.93}, "notes": ["Adding this defect and undoing it lowered the cell by 0.10 eV in r²SCAN, so the search began again from the lower cell, in which the chosen O may have moved, and all values are counted from that.", "At charge +2, the film doesn't go back once the defect is undone, but in r²SCAN stays 0.20 eV over where it began.", "At charge +1, in r²SCAN, the highest filled level lies over the conduction edge or within 0.6 eV of it, so in a larger cell the band may take its electrons.", "At charge 0, the film doesn't go back once the defect is undone, but in r²SCAN stays 0.10 eV over where it began."], "note_on_the_runs": "A run of rough relaxations has up to four, with the time of all and the steps of the longest.", "run_times": ["rough r²SCAN relaxations of a search, in our DFT code, 66 runs (154 to 155 atoms): 44 to 2,388 s each on 4 vCPUs (AMD EPYC, Intel Xeon).", "relaxations with a learned potential, and not DFT, 4 runs (154 atoms): 5 to 10 s each on one shared H100.", "r²SCAN relaxation and single point, in our DFT code, 8 runs (154 to 155 atoms): 139 to 347 s each on 8 vCPUs (AMD EPYC, Intel Xeon).", "single points in HSE06, DD-PBE0, HISS, with the search for lower states, in our DFT code, 5 runs (154 to 155 atoms): 34 to 88 s each on one H100.", "HSE06 relaxation and single point, in our DFT code, 5 runs (154 to 155 atoms): 20 to 45 s each on one H100.", "the molecule O₂ in each method, in our DFT code (2 atoms): 215 s on 8 vCPUs (AMD EPYC).", "r²SCAN force constants by finite differences, in our DFT code (155 atoms): 493 s on 8 vCPUs (Intel Xeon).", "single points in r²SCAN, HSE06, DD-PBE0, HISS, with the search for lower states, in our DFT code (155 atoms): 102 s on one H100.", "single points in HSE06, with the search for lower states, in our DFT code (155 atoms): 34 s on one H100."]}